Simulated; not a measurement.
{"formula": "CrO2", "space_group": "P4_2/mnm", "property": "relaxed structure and ground state", "method": {"name": "r²SCAN", "program": "ABINIT 10.8.3", "in_general": "The crystal is relaxed with density functional theory in ABINIT, a plane-wave PAW code, using r²SCAN, a meta-GGA functional, with spin. DFT starts from a learned potential's guess (PET-MAD or PET-OMat) where that lies near the starting structure, and from the starting structure too where the guess goes far. A few collinear magnetic orders are tried wherever a moment survives, and the relaxation keeps the starting symmetry unless such an order lowers it. All this is at 0 K, for perfectly ordered crystals, without zero-point energy, spin–orbit coupling, a Hubbard U or long-range dispersion forces. ABINIT's PAW files are the JTH set, which was made with PBE.", "caveats": ["The ground state's runs didn't search the filling of the open d or f shell, so a state of lower energy, perhaps with a gap, may have been missed.", "With this program's PAW files, the formation energies of some oxides, nitrides and fluorides lay 0.04 to 0.07 eV per atom from another program's in tests."]}, "structure": {"cell": {"a": 4.406, "c": 2.913}, "sites": [["Cr", "2a", 0, 0, 0], ["O", "4f", 0.3028, 0.3028, 0]], "relaxed_in": "r²SCAN", "starting_structure": "a measured one from the Crystallography Open Database", "before_relaxation": {"space_group": "P4_2/mnm", "cell": {"a": 4.421, "c": 2.917}, "sites": [["Cr", "2a", 0, 0, 0], ["O", "4f", 0.301, 0.301, 0]]}}, "values": {"volume_Å3_per_atom": 9.43, "density_g_per_cm3": 4.93, "formation_energy_eV_per_atom": -2.18, "band_gap_eV": 0.0, "magnetic_order": "ferromagnetic", "net_spin_moment_μB_per_formula_unit": 2.0, "largest_atomic_spin_moment_μB": 1.83}, "measured": ["Measured at an unlisted temperature: a = 4.421 Å and c = 2.917 Å (Baur and Khan, Acta Crystallographica B, 1971; COD 9007540). The relaxed volume is 0.8% smaller. In the measured cell, the relaxed fractional coordinates put every atom within 0.02 Å of its measured place."], "notes_on_the_results": {"notes": ["Relaxed CrO₂: space group P4_2/mnm, 6 atoms in the primitive cell, 9.43 Å³ per atom, 4.93 g/cm³", "Neighbours: Cr has 6 O (2 at 1.89 and 4 at 1.91 Å) [CrO₆ octahedron, angles 80 to 100°]. O has 3 Cr (1 at 1.89 and 2 at 1.91 Å). The shortest Cr–Cr distance is 2.91 Å.", "Formation energy: −2.180 eV per atom, from antiferromagnetic bcc Cr (space group Im-3m) and O₂ molecules.", "Magnetism: ferromagnetic, with a net moment of 2.00 μB per formula unit (μ₀M = 0.824 T). The moments within atomic spheres, whose radii are about 0.4 of each atom's shortest bond and so grow with it, are Cr 1.83, O −0.12 μB.", "This is the lowest state found from 16 collinear starts. On the structure relaxed from parallel spins, rougher runs with fewer k-points give the states these energies in meV per Cr, by the share of Cr–Cr pairs that are opposed: parallel, 0; half at 2.91 Å, 1/4 at 3.44 Å and none at 4.40 Å, +75; half at 2.91 Å, 1/4 at 3.44 Å and 1/4 at 4.40 Å, +76; none at 2.91 Å, half at 3.44 Å and half at 4.40 Å, +86; all at 2.91 Å, half at 3.44 Å and half at 4.40 Å, +171. With each relaxed and with the full k-points, the best other state of short period (none at 2.91 Å, half at 3.44 Å and all at 4.40 Å) lies 150 meV per Cr higher. An order that turns over less often, as with two layers up and two down, or unevenly, as with one spin in four, lies closer to parallel spins, at +66 meV per Cr with the full k-points, but isn't counted as the best other state. The list leaves out further states, from +159 up.", "Band gap (r²SCAN): none, so it is a metal. Its electrons could fill whole bands, but these overlap the next by at least 0.96 eV. The density of states at the Fermi level, averaged over about 0.1 eV, is 0.14 per eV per atom. Its spin polarisation is 100%, in favour of the majority spin. It is a half-metal: the minority spin has a gap of 2.47 eV, with the Fermi level 0.97 eV above the gap's lower edge."]}, "run_times": {"this_calculation": ["ABINIT, r²SCAN single point, 27 runs: from 50 s (6 atoms, 216 k-points, light settings) to 39 min (24 atoms, 128 k-points, spin-polarised, light settings) on 16 vCPUs, summing to 4.2 h.", "The learned potential PET-OMat, finite-difference Hessian to precondition DFT's relaxation, 7 runs: from 5 s (12 atoms) to 16 s (6 atoms) on 4 vCPUs (AMD EPYC), summing to 60 s.", "ABINIT, r²SCAN relaxation, 7 runs (spin-polarised): from 4.0 min (6 atoms, 784 k-points, 2 steps) to 78 min (24 atoms, 50 k-points, 4 steps) on 16 vCPUs, summing to 3.9 h.", "ABINIT, r²SCAN single point with band energies (6 atoms, 784 k-points, bands at 213 k-points, spin-polarised): 3.4 min on 16 vCPUs (AMD EPYC).", "Together these used 131 vCPU-hours."]}}